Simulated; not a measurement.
{"material": "LuB₂ on β-Ga₂O₃(001)", "family": "contacts to zinc oxide and gallium oxide", "design": {"semiconductor": "beta-Ga2O3", "face": "(001)", "contact": "LuB2"}, "name": "LuB₂ on β-Ga₂O₃(001)", "semiconductor": "beta-Ga2O3", "semiconductor_face": "(001)", "contact": "LuB2", "contact_structure": "relaxed from COD 1510749", "contact_space_group": "P6/mmm", "spin": "none, so any magnetic order is left out", "terminating_element": null, "segregated_element": null, "method": "Periodic cells of alternating semiconductor and contact, each with two interfaces and its own orientation of the contact, which takes the strain. The learned potential PET-MAD chose each cell's endings and arrangement. The DFT code then relaxed all but the semiconductor's middle in r²SCAN (PAW, 480 eV). That build's own runs of the bulk crystals set its energies and levels against tables of the crystals' lattices, energies of formation and HSE06 band edges. A barrier joins r²SCAN's Fermi level to the bulk's HSE06 band edges through the electrostatic potential in that middle. It and the interface energy are means of the cell's two interfaces. The interface energy is against the bulk semiconductor and the strained contact, whose strain energy is the learned potential's, at the chemical potentials given, which are in the middle of any range that is left free, and against the pure element for any added atoms. That with no reservoir has each cell at the potentials that favour it least, of those that the two crystals allow. A relaxation has settled once its forces are under 0.12 eV/Å and the next step promises under 0.03 eV, or once they are under 0.35 eV/Å and two steps have gained under 0.03 eV.", "check_against_measurements": {"summary": "This method failed its comparison with measurements on such contacts. Against published electron barriers of 28 contacts on ZnO and β-Ga₂O₃, it was 0.57 eV off (root mean square), and 0.28 eV too low on average. The difference between two contacts was 0.75 eV off, which is worse than the 0.25 eV of predicting none, as it makes barriers vary with the metal far more than measured ones do. Compounds and interface energies are unchecked. That comparison came before the search was made to favour stoichiometric faces, and a rerun of most of its cases was still worse than predicting none. The calculated gaps of ZnO and β-Ga₂O₃ are only 2.50 and 4.19 eV, against a measured 3.35 (as quoted in Allen's thesis, University of Canterbury, 2008) and 4.88 (as quoted by Mock et al., Physical Review B 96, 245205, 2017), so hole barriers are probably too low. So these values are this method's, and aren't known to be a real contact's.", "properties": {}}, "notes": ["the 4f electrons of Lu are held in the core, as for a trivalent atom", "every interface is clean and at 0 K; the search lets the outer 3 to 4 Å of each crystal mix, which for a reactive metal can take up most or all of the contact, as that may be only 11 Å thick", "the search is short and can miss the lowest arrangement, and the barriers have no image lowering or band bending", "the k-mesh is shifted to leave out the zone's centre, so states at a band's very edge aren't sampled; a negative barrier means that the Fermi level lies in the band, and its size is rough", "in choosing the cells, any more or less O than a stoichiometric face has was priced at whichever end of the semiconductor's range of chemical potentials favours it least"], "caution": "Some of these results are doubtful; see the notes after them.", "electron_barrier_eV": -0.04, "hole_barrier_eV": 4.23, "hse06_band_gap_eV": 4.19, "interface_energy_J_per_m2": -2.57, "interface_energy_with_no_reservoir_J_per_m2": 0.34, "values_are": "means over the cells", "cells_without_a_result": 0, "barrier_standard_error_eV": 0.19, "barrier_standard_error_is": "from the 0.27 eV by which such a contact's cells usually scatter", "chemical_potentials_against_the_elements_eV": {"Ga": -2.61, "O": -1.74, "Lu": -1.14, "B": -0.57}, "cells": [{"contact_face": "(0001)", "contact_strains_percent": [5.5, -2.5], "area_angstrom2": 74.5, "formula": "B64Ga64Lu40O106", "electron_barrier_eV": -0.08, "hole_barrier_eV": 4.26, "interface_energy_J_per_m2": -2.53, "k_mesh": [4, 2, 1], "largest_force_eV_per_angstrom": 0.162, "relaxation_settled": false, "thickest_mixed_layer_angstrom": 0.0, "contact_atoms": 104, "contact_atoms_over_3.6_angstrom_from_the_semiconductors": 58, "structure_from_the_learned_potential": {"lattice_angstrom": [[-1.519, 6.128, 0.0], [-12.153, 0.0, 0.0], [-3.094, 1.815, 40.191]], "species": ["B", "B", "B", "B", "B", "B", "B", "B", "B", "B", "B", "B", "B", "B", "B", "B", "Lu", "Lu", "Lu", "Lu", "Lu", "Lu", "Lu", "Lu", "O", "O", "O", "O", "O", "O", "O", "O", "O", "O", "Ga", "Ga", "Ga", "Ga", "O", "Ga", "Ga", "O", "O", "Ga", "Ga", "O", "O", "O", "O", "O", "O", "O", "O", "Ga", "Ga", "Ga", "Ga", "O", "O", "O", "O", "Ga", "Ga", "Ga", "Ga", "O", "O", "O", "O", "O", "O", "O", "O", "Ga", "Ga", "Ga", "Ga", "O", "O", "O", "O", "Ga", "Ga", "Ga", "Ga", "O", "O", "O", "O", "O", "O", "O", "O", "Ga", "Ga", "Ga", "Ga", "O", "O", "O", "O", "Ga", "Ga", "Ga", "Ga", "O", "O", "O", "O", "O", "O", "O", "O", "Ga", "Ga", "Ga", "Ga", "O", "O", "O", "O", "Ga", "Ga", "Ga", "Ga", "O", "O", "O", "O", "O", "O", "O", "O", "Ga", "Ga", "Ga", "Ga", "O", "O", "O", "O", "Ga", "Ga", "Ga", "Ga", "O", "O", "O", "O", "O", "O", "O", "O", "Ga", "Ga", "Ga", "Ga", "O", "O", "O", "O", "Ga", "Ga", "Ga", "Ga", "O", "O", "O", "O", "O", "O", "O", "O", "Ga", "Ga", "Ga", "O", "O", "Ga", "O", "Ga", "Ga", "Ga", "O", "Ga", "O", "O", "O", "O", "O", "O", "O", "O", "O", "Lu", "Lu", "Lu", "Lu", "Lu", "Lu", "Lu", "Lu", "B", "B", "B", "B", "B", "B", "B", "B", "B", "B", "B", "B", "B", "B", "B", "B", "Lu", "Lu", "Lu", "Lu", "Lu", "Lu", "Lu", "Lu", "B", "B", "B", "B", "B", "B", "B", "B", "B", "B", "B", "B", "B", "B", "B", "B", "Lu", "Lu", "Lu", "Lu", "Lu", "Lu", "Lu", "Lu", "B", "B", "B", "B", "B", "B", "B", "B", "B", "B", "B", "B", "B", "B", "B", "B", "Lu", "Lu", "Lu", "Lu", "Lu", "Lu", "Lu", "Lu"], "cartesian_positions_angstrom": [[-7.112, 4.081, -14.748], [-6.374, 0.992, -14.738], [-10.844, 3.083, -14.702], [-3.82, 3.317, -14.648], [-7.616, 2.296, -14.651], [-1.957, 3.839, -14.611], [-10.341, 4.868, -14.62], [-8.35, 5.388, -14.629], [-5.069, 4.61, -14.61], [-1.181, 0.786, -14.577], [-3.062, 0.257, -14.584], [-9.596, 1.792, -14.584], [-10.065, 0.049, -14.577], [-4.295, 1.542, -14.57], [-1.479, 5.628, -14.533], [-0.692, 2.55, -14.498], [-5.8, 2.757, -12.959], [-8.966, 3.613, -12.935], [-12.189, 4.411, -12.86], [-6.476, 5.816, -12.829], [-8.114, 0.509, -12.777], [-11.428, 1.314, -12.695], [-3.278, 5.111, -12.564], [-2.563, 1.984, -12.461], [-10.757, 3.255, -11.777], [-6.205, 0.999, -11.752], [-7.181, 3.994, -11.718], [-4.227, 3.36, -11.698], [-1.651, 3.845, -11.612], [-0.947, 0.683, -11.406], [-3.448, 0.08, -11.327], [-10.566, 0.122, -10.937], [-9.44, 5.702, -10.732], [-8.914, 2.274, -10.065], [-7.428, 3.364, -10.013], [-10.462, 3.294, -9.961], [-1.358, 3.285, -9.892], [-4.44, 3.146, -9.9], [-2.857, 2.21, -9.851], [-6.432, 0.398, -9.822], [-12.086, 0.434, -9.677], [-12.002, 2.33, -9.646], [-6.014, 2.269, -9.603], [-9.214, 0.322, -9.555], [-3.052, 0.368, -9.46], [-7.489, 4.825, -8.926], [-4.472, 4.654, -8.881], [-1.507, 4.762, -8.856], [-10.689, 4.625, -8.733], [-1.485, 0.582, -8.239], [-7.645, 0.598, -8.191], [-10.598, 0.618, -8.178], [-4.452, 0.61, -8.161], [-3.014, 4.867, -7.39], [-6.083, 4.918, -7.38], [-9.14, 4.904, -7.37], [-12.154, 4.869, -7.353], [-9.102, 2.957, -7.272], [-3.018, 2.937, -7.209], [-6.074, 2.986, -7.115], [-12.18, 2.947, -7.087], [-7.59, 1.952, -6.836], [-1.521, 1.899, -6.818], [-10.629, 1.966, -6.826], [-4.554, 1.955, -6.816], [-1.519, 5.256, -6.269], [-10.638, 5.251, -6.249], [-7.612, 5.239, -6.283], [-4.537, 5.218, -6.284], [-10.625, 1.497, -5.074], [-7.6, 1.494, -5.078], [-4.557, 1.478, -5.067], [-1.529, 1.458, -5.062], [-1.519, 4.751, -4.484], [-10.634, 4.751, -4.484], [-7.596, 4.751, -4.484], [-4.557, 4.751, -4.484], [-12.153, 3.757, -4.196], [-9.115, 3.757, -4.196], [-6.076, 3.757, -4.196], [-3.038, 3.757, -4.196], [-12.153, 1.848, -3.866], [-9.115, 1.848, -3.866], [-6.076, 1.848, -3.866], [-3.038, 1.848, -3.866], [-1.519, 6.085, -3.178], [-10.634, 6.085, -3.178], [-7.596, 6.085, -3.178], [-4.557, 6.085, -3.178], [-10.634, 2.013, -2.462], [-7.596, 2.013, -2.462], [-4.557, 2.013, -2.462], [-1.519, 2.013, -2.462], [-10.634, 0.123, -1.775], [-7.596, 0.123, -1.775], [-4.557, 0.123, -1.775], [-1.519, 0.123, -1.775], [-12.153, 4.341, -1.445], [-9.115, 4.341, -1.445], [-6.076, 4.341, -1.445], [-3.038, 4.341, -1.445], [-10.634, 3.348, -1.156], [-7.596, 3.348, -1.156], [-4.557, 3.348, -1.156], [-1.519, 3.348, -1.156], [-12.153, 0.476, -0.616], [-9.115, 0.476, -0.616], [-6.076, 0.476, -0.616], [-3.038, 0.476, -0.616], [-10.634, 2.88, 0.616], [-7.596, 2.88, 0.616], [-4.557, 2.88, 0.616], [-1.519, 2.88, 0.616], [-12.153, 0.008, 1.156], [-9.115, 0.008, 1.156], [-6.076, 0.008, 1.156], [-3.038, 0.008, 1.156], [-12.153, 5.143, 1.445], [-9.115, 5.143, 1.445], [-6.076, 5.143, 1.445], [-3.038, 5.143, 1.445], [-12.153, 3.233, 1.775], [-9.115, 3.233, 1.775], [-6.076, 3.233, 1.775], [-3.038, 3.233, 1.775], [-12.153, 1.343, 2.462], [-9.115, 1.343, 2.462], [-6.076, 1.343, 2.462], [-3.038, 1.343, 2.462], [-10.634, 3.399, 3.178], [-7.596, 3.399, 3.178], [-4.557, 3.399, 3.178], [-1.519, 3.399, 3.178], [-10.634, 1.509, 3.866], [-7.596, 1.509, 3.866], [-4.557, 1.509, 3.866], [-1.519, 1.509, 3.866], [-12.153, 5.727, 4.196], [-9.115, 5.727, 4.196], [-6.076, 5.727, 4.196], [-3.038, 5.727, 4.196], [-10.634, 4.734, 4.484], [-7.596, 4.734, 4.484], [-4.557, 4.734, 4.484], [-1.519, 4.734, 4.484], [-12.162, 1.855, 5.071], [-9.103, 1.897, 5.064], [-6.078, 1.9, 5.072], [-3.035, 1.885, 5.076], [-10.636, 4.235, 6.266], [-7.603, 4.254, 6.294], [-4.543, 4.253, 6.302], [-1.544, 4.241, 6.259], [-6.078, 1.416, 6.81], [-12.135, 1.372, 6.818], [-3.029, 1.421, 6.82], [-9.111, 1.445, 6.815], [-10.597, 0.385, 7.064], [-4.552, 0.402, 7.085], [-7.595, 0.429, 7.202], [-1.533, 0.433, 7.274], [-6.077, 4.622, 7.381], [-12.163, 4.61, 7.358], [-9.154, 4.612, 7.388], [-3.018, 4.63, 7.406], [-12.174, 2.743, 8.121], [-9.156, 2.767, 8.215], [-6.109, 2.756, 8.252], [-3.026, 2.739, 8.269], [-1.512, 4.813, 8.755], [-7.688, 4.814, 8.851], [-10.642, 4.722, 8.857], [-4.606, 4.706, 8.91], [-1.406, 2.977, 9.468], [-7.655, 2.999, 9.487], [-4.508, 2.858, 9.565], [-4.659, 0.972, 9.579], [-10.843, 0.979, 9.601], [-10.738, 2.892, 9.677], [-7.805, 1.154, 9.815], [-6.25, 0.17, 9.902], [-9.316, 0.074, 9.901], [-3.148, 0.026, 10.019], [-1.684, 1.132, 10.101], [-1.689, 6.058, 10.179], [-12.289, 3.287, 10.854], [-2.514, 4.649, 11.18], [-7.156, 3.357, 11.304], [-9.677, 2.835, 11.348], [-4.282, 2.657, 11.476], [-10.492, 5.758, 11.64], [-6.397, 0.148, 11.712], [-5.005, 5.694, 11.742], [-11.862, 0.545, 11.907], [-8.057, 1.531, 12.468], [-8.849, 4.544, 12.59], [-2.451, 3.155, 12.715], [-5.615, 3.872, 12.749], [-11.325, 2.365, 12.765], [-3.12, 6.119, 12.853], [-4.789, 0.856, 12.886], [-12.091, 5.393, 12.975], [-6.28, 2.055, 14.525], [-9.874, 1.077, 14.532], [-6.994, 5.124, 14.563], [-7.501, 3.342, 14.566], [-3.754, 4.356, 14.578], [-10.594, 4.13, 14.577], [-12.729, 3.568, 14.586], [-9.391, 2.827, 14.585], [-1.026, 1.822, 14.604], [-2.977, 1.312, 14.604], [-10.129, 5.903, 14.623], [-1.807, 4.88, 14.64], [-6.748, 0.287, 14.632], [-4.22, 2.614, 14.643], [-5.01, 5.651, 14.701], [-11.952, 0.533, 14.748], [-11.292, 2.335, 16.426], [-12.052, 5.392, 16.441], [-2.387, 3.096, 16.46], [-1.633, 0.033, 16.473], [-5.625, 3.858, 16.429], [-4.868, 0.802, 16.435], [-8.824, 4.627, 16.433], [-8.076, 1.567, 16.43], [-9.927, 1.062, 18.252], [-10.68, 4.126, 18.259], [-0.997, 1.831, 18.263], [-1.756, 4.895, 18.266], [-4.246, 2.593, 18.268], [-5.01, 5.655, 18.27], [-7.467, 3.357, 18.261], [-6.711, 0.294, 18.264], [-11.91, 0.534, 18.272], [-12.671, 3.596, 18.262], [-3.006, 1.297, 18.262], [-3.765, 4.359, 18.261], [-6.22, 2.064, 18.256], [-6.974, 5.13, 18.257], [-9.437, 2.831, 18.262], [-10.193, 5.896, 18.262], [-11.307, 2.332, 20.091], [-12.066, 5.396, 20.09], [-2.388, 3.098, 20.09], [-1.629, 0.034, 20.091], [-5.608, 3.865, 20.091], [-4.85, 0.802, 20.091], [-8.829, 4.63, 20.092], [-8.072, 1.566, 20.093], [-9.922, 1.066, 21.912], [-10.681, 4.128, 21.91], [-1.028, 1.827, 21.917], [-1.79, 4.89, 21.911], [-4.24, 2.595, 21.92], [-5.002, 5.658, 21.919], [-7.442, 3.363, 21.919], [-6.686, 0.299, 21.918], [-11.941, 0.528, 21.916], [-12.7, 3.594, 21.919], [-2.989, 1.303, 21.925], [-3.745, 4.368, 21.93], [-6.197, 2.071, 21.916], [-6.953, 5.134, 21.914], [-9.448, 2.828, 21.903], [-10.204, 5.894, 21.904], [-11.323, 2.332, 23.717], [-12.08, 5.396, 23.706], [-2.403, 3.101, 23.77], [-1.644, 0.042, 23.767], [-5.591, 3.866, 23.763], [-4.838, 0.807, 23.757], [-8.814, 4.625, 23.724], [-8.054, 1.568, 23.731]]}, "structure_relaxed_in_r2scan": {"lattice_angstrom": [[-1.519, 6.128, 0.0], [-12.153, 0.0, 0.0], [-3.097, 1.814, 40.252]], "species": ["B", "B", "B", "B", "B", "B", "B", "B", "B", "B", "B", "B", "B", "B", "B", "B", "Lu", "Lu", "Lu", "Lu", "Lu", "Lu", "Lu", "Lu", "O", "O", "O", "O", "O", "O", "O", "O", "O", "O", "Ga", "Ga", "Ga", "Ga", "O", "Ga", "Ga", "O", "O", "Ga", "Ga", "O", "O", "O", "O", "O", "O", "O", "O", "Ga", "Ga", "Ga", "Ga", "O", "O", "O", "O", "Ga", "Ga", "Ga", "Ga", "O", "O", "O", "O", "O", "O", "O", "O", "Ga", "Ga", "Ga", "Ga", "O", "O", "O", "O", "Ga", "Ga", "Ga", "Ga", "O", "O", "O", "O", "O", "O", "O", "O", "Ga", "Ga", "Ga", "Ga", "O", "O", "O", "O", "Ga", "Ga", "Ga", "Ga", "O", "O", "O", "O", "O", "O", "O", "O", "Ga", "Ga", "Ga", "Ga", "O", "O", "O", "O", "Ga", "Ga", "Ga", "Ga", "O", "O", "O", "O", "O", "O", "O", "O", "Ga", "Ga", "Ga", "Ga", "O", "O", "O", "O", "Ga", "Ga", "Ga", "Ga", "O", "O", "O", "O", "O", "O", "O", "O", "Ga", "Ga", "Ga", "Ga", "O", "O", "O", "O", "Ga", "Ga", "Ga", "Ga", "O", "O", "O", "O", "O", "O", "O", "O", "Ga", "Ga", "Ga", "O", "O", "Ga", "O", "Ga", "Ga", "Ga", "O", "Ga", "O", "O", "O", "O", "O", "O", "O", "O", "O", "Lu", "Lu", "Lu", "Lu", "Lu", "Lu", "Lu", "Lu", "B", "B", "B", "B", "B", "B", "B", "B", "B", "B", "B", "B", "B", "B", "B", "B", "Lu", "Lu", "Lu", "Lu", "Lu", "Lu", "Lu", "Lu", "B", "B", "B", "B", "B", "B", "B", "B", "B", "B", "B", "B", "B", "B", "B", "B", "Lu", "Lu", "Lu", "Lu", "Lu", "Lu", "Lu", "Lu", "B", "B", "B", "B", "B", "B", "B", "B", "B", "B", "B", "B", "B", "B", "B", "B", "Lu", "Lu", "Lu", "Lu", "Lu", "Lu", "Lu", "Lu"], "cartesian_positions_angstrom": [[-7.1, 4.06, -14.744], [-6.36, 0.972, -14.742], [-10.822, 3.063, -14.708], [-3.822, 3.302, -14.644], [-7.64, 2.267, -14.617], [-1.972, 3.809, -14.626], [-10.311, 4.844, -14.608], [-8.376, 5.349, -14.596], [-5.105, 4.585, -14.63], [-1.202, 0.757, -14.592], [-3.056, 0.242, -14.595], [-9.556, 1.779, -14.57], [-10.078, 0.019, -14.577], [-4.321, 1.521, -14.572], [-1.443, 5.614, -14.566], [-0.695, 2.523, -14.488], [-5.809, 2.729, -12.935], [-8.965, 3.586, -12.876], [-12.192, 4.358, -12.884], [-6.479, 5.793, -12.805], [-8.108, 0.469, -12.773], [-11.408, 1.305, -12.713], [-3.272, 5.111, -12.571], [-2.548, 1.992, -12.47], [-10.778, 3.248, -11.763], [-6.186, 0.979, -11.741], [-7.163, 3.99, -11.69], [-4.228, 3.385, -11.716], [-1.669, 3.874, -11.616], [-0.945, 0.679, -11.422], [-3.43, 0.066, -11.328], [-10.592, 0.137, -10.883], [-9.46, 5.732, -10.705], [-8.941, 2.306, -10.001], [-7.436, 3.364, -9.992], [-10.503, 3.301, -9.959], [-1.389, 3.3, -9.908], [-4.458, 3.163, -9.93], [-2.877, 2.217, -9.85], [-6.438, 0.401, -9.844], [-12.106, 0.444, -9.714], [-12.042, 2.343, -9.598], [-6.016, 2.274, -9.573], [-9.229, 0.35, -9.547], [-3.069, 0.375, -9.473], [-7.514, 4.825, -8.885], [-4.49, 4.653, -8.859], [-1.514, 4.763, -8.829], [-10.69, 4.628, -8.707], [-1.502, 0.585, -8.218], [-7.65, 0.609, -8.159], [-10.598, 0.624, -8.132], [-4.429, 0.61, -8.119], [-3.014, 4.88, -7.404], [-6.082, 4.922, -7.388], [-9.134, 4.917, -7.382], [-12.154, 4.885, -7.361], [-9.102, 2.975, -7.178], [-3.016, 2.952, -7.154], [-6.075, 2.995, -7.053], [-12.179, 2.963, -7.015], [-7.59, 1.955, -6.833], [-1.52, 1.905, -6.828], [-10.631, 1.974, -6.819], [-4.552, 1.964, -6.819], [-1.522, 5.261, -6.249], [-10.634, 5.259, -6.228], [-7.606, 5.252, -6.26], [-4.533, 5.215, -6.263], [-10.627, 1.511, -5.041], [-7.598, 1.509, -5.047], [-4.555, 1.5, -5.041], [-1.528, 1.479, -5.04], [-1.519, 4.751, -4.484], [-10.634, 4.751, -4.484], [-7.596, 4.751, -4.484], [-4.557, 4.751, -4.484], [-12.153, 3.757, -4.196], [-9.115, 3.757, -4.196], [-6.076, 3.757, -4.196], [-3.038, 3.757, -4.196], [-12.153, 1.848, -3.866], [-9.115, 1.848, -3.866], [-6.076, 1.848, -3.866], [-3.038, 1.848, -3.866], [-1.519, 6.085, -3.178], [-10.634, 6.085, -3.178], [-7.596, 6.085, -3.178], [-4.557, 6.085, -3.178], [-10.634, 2.013, -2.462], [-7.596, 2.013, -2.462], [-4.557, 2.013, -2.462], [-1.519, 2.013, -2.462], [-10.634, 0.123, -1.775], [-7.596, 0.123, -1.775], [-4.557, 0.123, -1.775], [-1.519, 0.123, -1.775], [-12.153, 4.341, -1.445], [-9.115, 4.341, -1.445], [-6.076, 4.341, -1.445], [-3.038, 4.341, -1.445], [-10.634, 3.348, -1.156], [-7.596, 3.348, -1.156], [-4.557, 3.348, -1.156], [-1.519, 3.348, -1.156], [-12.153, 0.476, -0.616], [-9.115, 0.476, -0.616], [-6.076, 0.476, -0.616], [-3.038, 0.476, -0.616], [-10.634, 2.88, 0.616], [-7.596, 2.88, 0.616], [-4.557, 2.88, 0.616], [-1.519, 2.88, 0.616], [-12.153, 0.008, 1.156], [-9.115, 0.008, 1.156], [-6.076, 0.008, 1.156], [-3.038, 0.008, 1.156], [-12.153, 5.143, 1.445], [-9.115, 5.143, 1.445], [-6.076, 5.143, 1.445], [-3.038, 5.143, 1.445], [-12.153, 3.233, 1.775], [-9.115, 3.233, 1.775], [-6.076, 3.233, 1.775], [-3.038, 3.233, 1.775], [-12.153, 1.343, 2.462], [-9.115, 1.343, 2.462], [-6.076, 1.343, 2.462], [-3.038, 1.343, 2.462], [-10.634, 3.399, 3.178], [-7.596, 3.399, 3.178], [-4.557, 3.399, 3.178], [-1.519, 3.399, 3.178], [-10.634, 1.509, 3.866], [-7.596, 1.509, 3.866], [-4.557, 1.509, 3.866], [-1.519, 1.509, 3.866], [-12.153, 5.727, 4.196], [-9.115, 5.727, 4.196], [-6.076, 5.727, 4.196], [-3.038, 5.727, 4.196], [-10.634, 4.734, 4.484], [-7.596, 4.734, 4.484], [-4.557, 4.734, 4.484], [-1.519, 4.734, 4.484], [-12.158, 1.851, 5.045], [-9.102, 1.889, 5.031], [-6.081, 1.881, 5.039], [-3.037, 1.869, 5.042], [-10.634, 4.241, 6.249], [-7.603, 4.272, 6.276], [-4.544, 4.25, 6.272], [-1.539, 4.22, 6.226], [-6.076, 1.446, 6.82], [-12.143, 1.424, 6.844], [-3.033, 1.467, 6.835], [-9.112, 1.46, 6.815], [-10.606, 0.411, 6.996], [-4.551, 0.422, 7.034], [-7.597, 0.442, 7.155], [-1.536, 0.447, 7.188], [-6.066, 4.644, 7.385], [-12.164, 4.622, 7.363], [-9.152, 4.626, 7.401], [-3.013, 4.646, 7.392], [-12.197, 2.776, 8.149], [-9.142, 2.778, 8.197], [-6.117, 2.79, 8.221], [-3.022, 2.79, 8.253], [-1.477, 4.897, 8.662], [-7.693, 4.836, 8.841], [-10.631, 4.753, 8.818], [-4.611, 4.762, 8.853], [-1.465, 3.142, 9.621], [-7.633, 3.016, 9.496], [-4.478, 2.913, 9.59], [-4.669, 1.015, 9.557], [-10.812, 0.99, 9.592], [-10.736, 2.899, 9.664], [-7.787, 1.176, 9.837], [-6.235, 0.185, 9.914], [-9.287, 0.087, 9.895], [-3.162, 0.069, 9.994], [-1.69, 1.162, 10.107], [-1.707, 6.092, 10.114], [-12.191, 3.312, 10.865], [-2.449, 4.42, 10.924], [-7.161, 3.375, 11.314], [-9.651, 2.812, 11.348], [-4.304, 2.629, 11.522], [-10.457, 5.716, 11.618], [-6.383, 0.107, 11.718], [-4.992, 5.658, 11.704], [-11.906, 0.447, 11.866], [-8.058, 1.502, 12.442], [-8.844, 4.514, 12.559], [-2.464, 3.128, 12.734], [-5.609, 3.858, 12.744], [-11.324, 2.291, 12.715], [-3.134, 6.094, 12.812], [-4.771, 0.838, 12.855], [-12.084, 5.349, 12.905], [-6.256, 2.035, 14.529], [-9.877, 1.045, 14.479], [-6.984, 5.104, 14.58], [-7.519, 3.316, 14.566], [-3.733, 4.345, 14.558], [-10.654, 4.085, 14.564], [-12.684, 3.546, 14.564], [-9.376, 2.804, 14.57], [-1.057, 1.783, 14.553], [-2.948, 1.292, 14.572], [-10.126, 5.88, 14.607], [-1.818, 4.851, 14.602], [-6.756, 0.255, 14.612], [-4.24, 2.584, 14.661], [-5.013, 5.629, 14.692], [-11.953, 0.5, 14.718], [-11.278, 2.305, 16.406], [-12.044, 5.364, 16.415], [-2.383, 3.069, 16.431], [-1.63, 0.006, 16.453], [-5.635, 3.83, 16.418], [-4.871, 0.776, 16.424], [-8.833, 4.595, 16.432], [-8.076, 1.537, 16.428], [-9.965, 1.028, 18.266], [-10.726, 4.09, 18.269], [-1.024, 1.802, 18.276], [-1.785, 4.864, 18.274], [-4.264, 2.567, 18.283], [-5.026, 5.628, 18.287], [-7.474, 3.332, 18.258], [-6.716, 0.268, 18.257], [-11.892, 0.515, 18.276], [-12.652, 3.578, 18.261], [-2.978, 1.284, 18.266], [-3.738, 4.343, 18.274], [-6.187, 2.053, 18.282], [-6.951, 5.115, 18.284], [-9.44, 2.805, 18.257], [-10.199, 5.873, 18.266], [-11.316, 2.304, 20.113], [-12.068, 5.368, 20.115], [-2.374, 3.077, 20.11], [-1.622, 0.012, 20.105], [-5.601, 3.843, 20.118], [-4.844, 0.778, 20.116], [-8.84, 4.603, 20.103], [-8.084, 1.538, 20.101], [-9.951, 1.037, 21.946], [-10.71, 4.098, 21.956], [-1.043, 1.802, 21.962], [-1.802, 4.866, 21.945], [-4.245, 2.575, 21.964], [-5.006, 5.636, 21.957], [-7.494, 3.328, 21.937], [-6.732, 0.265, 21.935], [-11.908, 0.516, 21.95], [-12.67, 3.581, 21.948], [-2.958, 1.292, 21.952], [-3.718, 4.355, 21.956], [-6.205, 2.05, 21.96], [-6.963, 5.112, 21.963], [-9.425, 2.813, 21.932], [-10.182, 5.88, 21.93], [-11.315, 2.309, 23.782], [-12.069, 5.373, 23.77], [-2.413, 3.076, 23.823], [-1.65, 0.017, 23.818], [-5.601, 3.842, 23.796], [-4.842, 0.782, 23.79], [-8.811, 4.601, 23.785], [-8.044, 1.546, 23.793]]}}, {"contact_face": "(0001)", "contact_strains_percent": [6.9, -3.8], "area_angstrom2": 55.9, "formula": "B48Ga48Lu30O80", "electron_barrier_eV": -0.01, "hole_barrier_eV": 4.2, "interface_energy_J_per_m2": -2.61, "k_mesh": [4, 4, 1], "largest_force_eV_per_angstrom": 0.055, "relaxation_settled": true, "thickest_mixed_layer_angstrom": 0.0, "contact_atoms": 78, "contact_atoms_over_3.6_angstrom_from_the_semiconductors": 42, "structure_from_the_learned_potential": {"lattice_angstrom": [[-1.519, 6.128, 0.0], [-9.115, 0.0, 0.0], [0.699, -0.283, 40.606]], "species": ["B", "B", "B", "B", "B", "B", "B", "B", "B", "B", "B", "B", "Lu", "Lu", "Lu", "Lu", "Lu", "Lu", "O", "O", "O", "O", "O", "O", "O", "Ga", "Ga", "O", "Ga", "Ga", "O", "O", "Ga", "Ga", "O", "O", "O", "O", "O", "O", "Ga", "Ga", "Ga", "O", "O", "O", "Ga", "Ga", "Ga", "O", "O", "O", "O", "O", "O", "Ga", "Ga", "Ga", "O", "O", "O", "Ga", "Ga", "Ga", "O", "O", "O", "O", "O", "O", "Ga", "Ga", "Ga", "O", "O", "O", "Ga", "Ga", "Ga", "O", "O", "O", "O", "O", "O", "Ga", "Ga", "Ga", "O", "O", "O", "Ga", "Ga", "Ga", "O", "O", "O", "O", "O", "O", "Ga", "Ga", "Ga", "O", "O", "O", "Ga", "Ga", "Ga", "O", "O", "O", "O", "O", "O", "Ga", "Ga", "Ga", "O", "O", "O", "Ga", "Ga", "Ga", "O", "O", "O", "O", "O", "O", "Ga", "Ga", "O", "O", "Ga", "Ga", "O", "Ga", "Ga", "O", "O", "O", "O", "O", "O", "O", "Lu", "Lu", "Lu", "Lu", "Lu", "Lu", "B", "B", "B", "B", "B", "B", "B", "B", "B", "B", "B", "B", "Lu", "Lu", "Lu", "Lu", "Lu", "Lu", "B", "B", "B", "B", "B", "B", "B", "B", "B", "B", "B", "B", "Lu", "Lu", "Lu", "Lu", "Lu", "Lu", "B", "B", "B", "B", "B", "B", "B", "B", "B", "B", "B", "B", "Lu", "Lu", "Lu", "Lu", "Lu", "Lu"], "cartesian_positions_angstrom": [[-6.572, 1.11, -14.941], [-7.304, 4.186, -14.915], [-3.965, 3.167, -14.868], [-1.255, 0.475, -14.859], [-2.048, 3.517, -14.832], [-5.258, 4.57, -14.84], [-7.838, 2.478, -14.823], [-8.592, 5.592, -14.802], [-4.489, 1.497, -14.767], [-1.5, 5.226, -14.757], [-0.752, 2.12, -14.736], [-3.214, 0.124, -14.727], [-9.168, 3.869, -13.131], [-5.965, 2.854, -13.127], [-6.684, 5.882, -12.989], [-3.316, 4.895, -12.947], [-8.471, 0.747, -12.767], [-2.686, 1.87, -12.656], [-6.458, 1.133, -12.088], [-7.387, 4.028, -11.852], [-4.357, 3.379, -11.836], [-1.719, 3.71, -11.832], [-1.34, 0.47, -11.769], [-4.309, 0.168, -10.922], [-9.422, 5.943, -10.706], [-6.141, 0.36, -10.158], [-7.467, 3.379, -10.106], [-8.998, 2.335, -10.088], [-1.416, 3.369, -10.046], [-4.472, 3.169, -10.015], [-2.882, 2.214, -9.959], [-6.047, 2.254, -9.754], [-3.149, 0.406, -9.423], [-9.004, 0.482, -9.371], [-7.52, 4.815, -8.967], [-4.439, 4.664, -8.95], [-1.567, 4.658, -8.779], [-1.488, 0.629, -8.272], [-4.456, 0.598, -8.071], [-7.646, 0.622, -8.057], [-9.119, 4.912, -7.391], [-6.101, 4.903, -7.4], [-3.029, 4.807, -7.403], [-9.108, 2.96, -7.262], [-3.039, 2.897, -7.21], [-6.065, 2.982, -7.161], [-1.499, 1.952, -6.837], [-4.569, 1.948, -6.791], [-7.585, 1.992, -6.8], [-1.539, 5.203, -6.266], [-7.606, 5.205, -6.279], [-4.536, 5.183, -6.298], [-7.597, 1.506, -5.055], [-4.562, 1.476, -5.045], [-1.513, 1.492, -5.083], [-1.519, 4.751, -4.484], [-7.596, 4.751, -4.484], [-4.557, 4.751, -4.484], [-9.115, 3.757, -4.196], [-6.076, 3.757, -4.196], [-3.038, 3.757, -4.196], [-9.115, 1.848, -3.866], [-6.076, 1.848, -3.866], [-3.038, 1.848, -3.866], [-1.519, 6.085, -3.178], [-7.596, 6.085, -3.178], [-4.557, 6.085, -3.178], [-7.596, 2.013, -2.462], [-4.557, 2.013, -2.462], [-1.519, 2.013, -2.462], [-7.596, 0.123, -1.775], [-4.557, 0.123, -1.775], [-1.519, 0.123, -1.775], [-9.115, 4.341, -1.445], [-6.076, 4.341, -1.445], [-3.038, 4.341, -1.445], [-7.596, 3.348, -1.156], [-4.557, 3.348, -1.156], [-1.519, 3.348, -1.156], [-9.115, 0.476, -0.616], [-6.076, 0.476, -0.616], [-3.038, 0.476, -0.616], [-7.596, 2.88, 0.616], [-4.557, 2.88, 0.616], [-1.519, 2.88, 0.616], [-9.115, 0.008, 1.156], [-6.076, 0.008, 1.156], [-3.038, 0.008, 1.156], [-9.115, 5.143, 1.445], [-6.076, 5.143, 1.445], [-3.038, 5.143, 1.445], [-9.115, 3.233, 1.775], [-6.076, 3.233, 1.775], [-3.038, 3.233, 1.775], [-9.115, 1.343, 2.462], [-6.076, 1.343, 2.462], [-3.038, 1.343, 2.462], [-7.596, 3.399, 3.178], [-4.557, 3.399, 3.178], [-1.519, 3.399, 3.178], [-7.596, 1.509, 3.866], [-4.557, 1.509, 3.866], [-1.519, 1.509, 3.866], [-9.115, 5.727, 4.196], [-6.076, 5.727, 4.196], [-3.038, 5.727, 4.196], [-7.596, 4.734, 4.484], [-4.557, 4.734, 4.484], [-1.519, 4.734, 4.484], [-9.111, 1.881, 5.045], [-6.076, 1.85, 5.055], [-3.045, 1.864, 5.084], [-7.585, 4.279, 6.279], [-4.538, 4.283, 6.267], [-1.54, 4.3, 6.298], [-6.086, 1.364, 6.8], [-9.101, 1.41, 6.792], [-3.056, 1.403, 6.837], [-7.606, 0.375, 7.16], [-1.516, 0.46, 7.21], [-4.563, 0.397, 7.262], [-3.047, 4.678, 7.401], [-6.074, 4.574, 7.393], [-9.091, 4.583, 7.401], [-6.022, 2.735, 8.055], [-9.216, 2.76, 8.071], [-3.066, 2.73, 8.27], [-4.506, 4.828, 8.78], [-1.634, 4.822, 8.947], [-7.664, 4.673, 8.965], [-4.665, 2.875, 9.368], [-1.408, 2.951, 9.426], [-7.622, 1.102, 9.753], [-1.672, 1.143, 9.962], [-0.081, 0.187, 10.017], [-4.657, 6.115, 10.05], [-4.669, 1.023, 10.089], [-7.719, 6.107, 10.106], [-7.528, 2.997, 10.158], [-5.765, 3.538, 10.708], [-9.356, 3.193, 10.918], [-3.212, 2.885, 11.773], [-4.357, 5.774, 11.836], [-1.718, 6.102, 11.837], [-7.801, 5.459, 11.852], [-7.214, 2.222, 12.088], [-1.873, 1.484, 12.663], [-5.202, 2.61, 12.77], [-2.756, 4.587, 12.948], [-8.505, 3.603, 12.988], [-7.708, 0.503, 13.128], [-6.025, 5.615, 13.134], [-1.338, 3.225, 14.73], [-3.801, 1.23, 14.737], [-4.571, 4.251, 14.758], [-9.181, 1.854, 14.765], [-6.597, 3.886, 14.799], [-5.83, 0.872, 14.822], [-4.026, 5.96, 14.834], [-9.928, 4.908, 14.839], [-3.302, 2.876, 14.858], [-0.59, 0.184, 14.868], [-7.886, 5.292, 14.913], [-7.092, 2.242, 14.938], [-1.937, 1.542, 16.636], [-5.206, 2.562, 16.652], [-8.516, 3.567, 16.645], [-2.696, 4.594, 16.642], [-5.967, 5.626, 16.652], [-7.758, 0.509, 16.659], [-3.83, 1.208, 18.47], [-7.114, 2.23, 18.484], [-1.303, 3.247, 18.472], [-4.588, 4.272, 18.474], [-7.876, 5.29, 18.477], [-0.548, 0.184, 18.475], [-4.069, 5.946, 18.478], [-5.848, 0.839, 18.477], [-9.144, 1.856, 18.472], [-3.316, 2.88, 18.484], [-6.609, 3.903, 18.474], [-9.901, 4.919, 18.474], [-1.928, 1.536, 20.304], [-5.219, 2.559, 20.308], [-8.512, 3.576, 20.302], [-2.688, 4.6, 20.303], [-5.978, 5.623, 20.305], [-7.752, 0.512, 20.299], [-3.826, 1.21, 22.131], [-7.122, 2.227, 22.127], [-1.305, 3.248, 22.126], [-4.587, 4.275, 22.129], [-7.88, 5.291, 22.129], [-0.54, 0.186, 22.119], [-4.07, 5.947, 22.132], [-5.856, 0.837, 22.119], [-9.14, 1.858, 22.133], [-3.306, 2.883, 22.128], [-6.613, 3.904, 22.126], [-9.901, 4.922, 22.129], [-1.921, 1.531, 23.972], [-5.214, 2.563, 23.946], [-8.524, 3.574, 23.956], [-2.679, 4.605, 23.964], [-5.974, 5.632, 23.962], [-7.766, 0.51, 23.957]]}, "structure_relaxed_in_r2scan": {"lattice_angstrom": [[-1.519, 6.128, 0.0], [-9.115, 0.0, 0.0], [0.654, -0.326, 40.677]], "species": ["B", "B", "B", "B", "B", "B", "B", "B", "B", "B", "B", "B", "Lu", "Lu", "Lu", "Lu", "Lu", "Lu", "O", "O", "O", "O", "O", "O", "O", "Ga", "Ga", "O", "Ga", "Ga", "O", "O", "Ga", "Ga", "O", "O", "O", "O", "O", "O", "Ga", "Ga", "Ga", "O", "O", "O", "Ga", "Ga", "Ga", "O", "O", "O", "O", "O", "O", "Ga", "Ga", "Ga", "O", "O", "O", "Ga", "Ga", "Ga", "O", "O", "O", "O", "O", "O", "Ga", "Ga", "Ga", "O", "O", "O", "Ga", "Ga", "Ga", "O", "O", "O", "O", "O", "O", "Ga", "Ga", "Ga", "O", "O", "O", "Ga", "Ga", "Ga", "O", "O", "O", "O", "O", "O", "Ga", "Ga", "Ga", "O", "O", "O", "Ga", "Ga", "Ga", "O", "O", "O", "O", "O", "O", "Ga", "Ga", "Ga", "O", "O", "O", "Ga", "Ga", "Ga", "O", "O", "O", "O", "O", "O", "Ga", "Ga", "O", "O", "Ga", "Ga", "O", "Ga", "Ga", "O", "O", "O", "O", "O", "O", "O", "Lu", "Lu", "Lu", "Lu", "Lu", "Lu", "B", "B", "B", "B", "B", "B", "B", "B", "B", "B", "B", "B", "Lu", "Lu", "Lu", "Lu", "Lu", "Lu", "B", "B", "B", "B", "B", "B", "B", "B", "B", "B", "B", "B", "Lu", "Lu", "Lu", "Lu", "Lu", "Lu", "B", "B", "B", "B", "B", "B", "B", "B", "B", "B", "B", "B", "Lu", "Lu", "Lu", "Lu", "Lu", "Lu"], "cartesian_positions_angstrom": [[-6.541, 1.138, -14.936], [-7.261, 4.211, -14.91], [-3.943, 3.196, -14.868], [-1.232, 0.504, -14.856], [-2.019, 3.549, -14.858], [-5.238, 4.587, -14.838], [-7.822, 2.511, -14.806], [-8.56, 5.612, -14.773], [-4.469, 1.516, -14.764], [-1.466, 5.247, -14.758], [-0.713, 2.159, -14.73], [-3.187, 0.145, -14.74], [-9.14, 3.902, -13.08], [-5.941, 2.868, -13.114], [-6.67, 5.888, -12.975], [-3.268, 4.918, -12.94], [-8.436, 0.768, -12.805], [-2.587, 1.895, -12.749], [-6.423, 1.151, -12.082], [-7.36, 4.038, -11.819], [-4.35, 3.438, -11.834], [-1.72, 3.721, -11.825], [-1.335, 0.495, -11.765], [-4.362, 0.131, -10.844], [-9.421, 5.975, -10.688], [-6.16, 0.433, -10.235], [-7.478, 3.408, -10.083], [-9.011, 2.362, -10.024], [-1.445, 3.367, -10.058], [-4.482, 3.205, -10.038], [-2.912, 2.233, -9.89], [-6.05, 2.29, -9.71], [-3.179, 0.421, -9.412], [-9.017, 0.503, -9.381], [-7.562, 4.795, -8.874], [-4.468, 4.669, -8.896], [-1.574, 4.656, -8.766], [-1.492, 0.624, -8.24], [-4.435, 0.603, -8.011], [-7.694, 0.634, -8.02], [-9.106, 4.92, -7.423], [-6.112, 4.906, -7.407], [-3.028, 4.821, -7.408], [-9.12, 2.974, -7.169], [-3.038, 2.918, -7.123], [-6.073, 2.99, -7.079], [-1.507, 1.949, -6.838], [-4.571, 1.96, -6.783], [-7.595, 1.993, -6.794], [-1.536, 5.209, -6.248], [-7.609, 5.227, -6.25], [-4.535, 5.183, -6.272], [-7.597, 1.517, -5.024], [-4.561, 1.492, -5.014], [-1.515, 1.502, -5.055], [-1.519, 4.751, -4.484], [-7.596, 4.751, -4.484], [-4.557, 4.751, -4.484], [-9.115, 3.757, -4.196], [-6.076, 3.757, -4.196], [-3.038, 3.757, -4.196], [-9.115, 1.848, -3.866], [-6.076, 1.848, -3.866], [-3.038, 1.848, -3.866], [-1.519, 6.085, -3.178], [-7.596, 6.085, -3.178], [-4.557, 6.085, -3.178], [-7.596, 2.013, -2.462], [-4.557, 2.013, -2.462], [-1.519, 2.013, -2.462], [-7.596, 0.123, -1.775], [-4.557, 0.123, -1.775], [-1.519, 0.123, -1.775], [-9.115, 4.341, -1.445], [-6.076, 4.341, -1.445], [-3.038, 4.341, -1.445], [-7.596, 3.348, -1.156], [-4.557, 3.348, -1.156], [-1.519, 3.348, -1.156], [-9.115, 0.476, -0.616], [-6.076, 0.476, -0.616], [-3.038, 0.476, -0.616], [-7.596, 2.88, 0.616], [-4.557, 2.88, 0.616], [-1.519, 2.88, 0.616], [-9.115, 0.008, 1.156], [-6.076, 0.008, 1.156], [-3.038, 0.008, 1.156], [-9.115, 5.143, 1.445], [-6.076, 5.143, 1.445], [-3.038, 5.143, 1.445], [-9.115, 3.233, 1.775], [-6.076, 3.233, 1.775], [-3.038, 3.233, 1.775], [-9.115, 1.343, 2.462], [-6.076, 1.343, 2.462], [-3.038, 1.343, 2.462], [-7.596, 3.399, 3.178], [-4.557, 3.399, 3.178], [-1.519, 3.399, 3.178], [-7.596, 1.509, 3.866], [-4.557, 1.509, 3.866], [-1.519, 1.509, 3.866], [-9.115, 5.727, 4.196], [-6.076, 5.727, 4.196], [-3.038, 5.727, 4.196], [-7.596, 4.734, 4.484], [-4.557, 4.734, 4.484], [-1.519, 4.734, 4.484], [-9.111, 1.865, 5.015], [-6.075, 1.839, 5.026], [-3.042, 1.854, 5.056], [-7.58, 4.258, 6.25], [-4.539, 4.276, 6.248], [-1.54, 4.302, 6.272], [-6.074, 1.366, 6.797], [-9.098, 1.4, 6.785], [-3.048, 1.409, 6.839], [-7.596, 0.369, 7.078], [-1.517, 0.44, 7.123], [-4.55, 0.384, 7.172], [-3.047, 4.665, 7.408], [-6.083, 4.565, 7.423], [-9.077, 4.58, 7.408], [-5.972, 2.725, 8.026], [-9.234, 2.756, 8.014], [-3.059, 2.734, 8.241], [-4.5, 4.832, 8.766], [-1.603, 4.819, 8.898], [-7.625, 4.691, 8.877], [-4.646, 2.858, 9.386], [-1.375, 2.94, 9.417], [-7.615, 1.072, 9.71], [-1.639, 1.127, 9.891], [-0.068, 0.157, 10.038], [-4.626, 6.121, 10.058], [-4.656, 0.999, 10.03], [-7.707, 6.08, 10.084], [-7.504, 2.929, 10.234], [-5.762, 3.52, 10.689], [-9.304, 3.225, 10.85], [-3.21, 2.869, 11.754], [-4.344, 5.768, 11.824], [-1.718, 6.057, 11.834], [-7.823, 5.449, 11.82], [-7.238, 2.209, 12.079], [-1.955, 1.468, 12.74], [-5.224, 2.594, 12.802], [-2.795, 4.572, 12.936], [-8.508, 3.6, 12.976], [-7.719, 0.493, 13.112], [-6.039, 5.587, 13.076], [-1.357, 3.217, 14.736], [-3.83, 1.203, 14.725], [-4.597, 4.243, 14.754], [-9.191, 1.846, 14.761], [-6.617, 3.878, 14.769], [-5.836, 0.851, 14.802], [-4.043, 5.942, 14.854], [-9.94, 4.903, 14.834], [-3.311, 2.858, 14.851], [-0.601, 0.166, 14.864], [-7.916, 5.28, 14.907], [-7.116, 2.225, 14.933], [-1.938, 1.525, 16.653], [-5.223, 2.546, 16.648], [-8.547, 3.549, 16.641], [-2.706, 4.581, 16.662], [-5.986, 5.605, 16.627], [-7.776, 0.494, 16.672], [-3.861, 1.186, 18.494], [-7.147, 2.216, 18.503], [-1.324, 3.23, 18.498], [-4.628, 4.256, 18.503], [-7.902, 5.272, 18.499], [-0.571, 0.172, 18.496], [-4.09, 5.935, 18.493], [-5.845, 0.826, 18.497], [-9.141, 1.85, 18.5], [-3.326, 2.864, 18.496], [-6.611, 3.896, 18.496], [-9.894, 4.907, 18.501], [-1.944, 1.519, 20.336], [-5.236, 2.541, 20.337], [-8.526, 3.561, 20.334], [-2.703, 4.583, 20.336], [-5.995, 5.605, 20.339], [-7.766, 0.497, 20.336], [-3.861, 1.188, 22.172], [-7.157, 2.212, 22.175], [-1.317, 3.231, 22.18], [-4.627, 4.259, 22.172], [-7.91, 5.27, 22.177], [-0.561, 0.174, 22.176], [-4.083, 5.937, 22.174], [-5.855, 0.822, 22.17], [-9.141, 1.852, 22.179], [-3.316, 2.866, 22.176], [-6.619, 3.894, 22.173], [-9.893, 4.91, 22.17], [-1.95, 1.512, 24.02], [-5.227, 2.544, 24.001], [-8.536, 3.56, 24.045], [-2.701, 4.584, 24.011], [-5.975, 5.616, 24.032], [-7.779, 0.492, 24.025]]}}], "notes_on_the_results": {"notes": ["in cells 1 and 2 the two interfaces together hold much more O than the semiconductor's formula gives, as the search could add and remove atoms; a real contact with less O to draw on could have another barrier", "the relaxation of cell 1 stopped before it had settled, so those values aren't a fully relaxed interface's", "at electron barriers under 0.31 eV the Fermi level is inside r²SCAN's own conduction band, whose electrons may hold the barrier up", "a negative interface energy may mean that the two crystals gain by reacting, or may come from where a free chemical potential was put in its range. The barrier is that of the arrangements found, and another search could give a different one", "the search could add or remove atoms at the chemical potentials given, as if from a reservoir, and the interface energy includes what that gained; had the two crystals been their only source, with pure elements left over, the same cells would give 0.34 J/m², or less if those elements reacted in turn", "the valence edge is the highest level on the k-mesh, without spin–orbit coupling, so the gap and the hole barrier may be a little over this method's converged values", "the bulk lattices, and any relaxation that isn't's, with its printed forces, are from older builds, which hold a lanthanide's 4f shell in the core by other PAW files: pslibrary's, with an added f projector"]}, "run_times": ["structure search with the learned potential PET-MAD, 7 runs (194 to 274 atoms): 810 to 1,492 s each on 16 vCPUs (AMD EPYC, Intel Xeon).", "r²SCAN relaxation, 2 runs (206 to 274 atoms): 1,271 to 5,218 s each on 16 vCPUs (AMD EPYC).", "r²SCAN single point of a contact's cell, 2 runs (206 to 274 atoms): 96 to 110 s each on 32 vCPUs (AMD EPYC).", "r²SCAN single point of the bulk semiconductor in the DFT code (10 atoms): 6 s on 16 vCPUs (AMD EPYC).", "r²SCAN single points of the bulk references in the DFT code, 6 runs (2 to 12 atoms): 6 to 16 s each on 8 vCPUs (AMD EPYC, Intel Xeon)."]}